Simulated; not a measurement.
{"formula": "CdGaCl5", "space_group": "C2/c", "property": "orbital make-up of the electronic states", "method": {"name": "r²SCAN+rVV10, with Löwdin's projections of the states", "program": "our DFT code", "known_error": "In our tests on 61 crystals, our DFT code and VASP agreed within 0.05 eV on a centre and 1 point on a share nine times in ten, but another choice of orbitals often changes a share by 10 to 60% of itself, and typically moves a centre by 0.1 eV, or by 0.3 for an early metal's d and 0.7 for a metal's p."}, "notes": ["Our DFT code projects the states on free atoms' orbitals, made orthogonal by Löwdin's method, and our own script averages over energy, so counts and shares are approximate.", "A shell's centre is the mean energy of the middle 80% of its filled states, over all its element's atoms, and its marks are the means around their 10% and 90% points. Its count includes its share of the bonds, so a formally empty shell has one too.", "In our tests against measurement (in arXiv:1505.05245 and arXiv:2007.11150), r²SCAN put the d states of Zn and Cd 1.6 to 3.2 eV too high.", "Energies are from the valence-band top, and states are counted down to −17 eV. A shell may have gaps between its marks, so its centre is a mean and needn't be a level. Weight in a distant band can pull a mark far out, and the centre too.", "The shares of the highest filled and the lowest empty state are means over any states that are degenerate with them. Those within 0.3 eV can differ, since a flatter band nearby can outweigh that state.", "The remaining notes are on the crystal's structure and ground state.", "The gap of a halide in r²SCAN+rVV10 is typically 25 to 35% too narrow, by our tests."], "caution": "Some of these results are doubtful; see the notes after them.", "values": {"filled_shells": {"Cd 4d": {"electrons_per_atom": 10.0, "centre_eV": -6.68, "lower_mark_eV": -7.0, "upper_mark_eV": -6.1}, "Ga 4s": {"electrons_per_atom": 0.8, "centre_eV": -8.13, "lower_mark_eV": -14.8, "upper_mark_eV": -4.8}, "Ga 4p": {"electrons_per_atom": 1.5, "centre_eV": null, "lower_mark_eV": null, "upper_mark_eV": -2.0}, "Cl 3p": {"electrons_per_atom": 5.5, "centre_eV": -1.53, "lower_mark_eV": -3.9, "upper_mark_eV": -0.3}}, "shares_within_0.3_eV_of_the_valence_band_top_percent": {"Cl 3p": 97, "Cd 4d": 2, "the rest": 1}, "shares_within_0.3_eV_of_the_conduction_band_bottom_percent": {"Ga 4s": 18, "Cl 3p": 17, "Ga 4p": 1, "the rest": 64}, "shares_of_the_highest_filled_state_percent": {"Cl 3p": 97, "Cd 4d": 3, "the rest": 1}, "shares_of_the_lowest_empty_state_percent": {"Ga 4s": 19, "Cl 3p": 14, "Ga 4p": 1, "the rest": 66}}, "structure": {"cell": {"a": 9.785, "b": 9.332, "c": 9.459, "beta": 117.84}, "sites": [["Cd", "4a", 0, 0, 0], ["Ga", "4e", 0, 0.4108, 0.25], ["Cl", "4e", 0, 0.9124, 0.25], ["Cl", "8f", 0.0247, 0.2864, 0.4557], ["Cl", "8f", 0.1972, 0.4419, 0.8374]], "relaxed_in": "r²SCAN+rVV10", "starting_structure": "a calculated one from the Alexandria database"}, "ground_state": {"method": "r²SCAN+rVV10", "program": "our DFT code", "energy_above_hull_meV_per_atom": 52, "magnetic_order": "none"}, "notes_on_the_results": {"notes": ["Part of Ga 4p lies far down, among the s bands, which pull its lower mark down to −14.9 eV, and can pull its centre too, which comes out at −7.19 eV, so neither is given as a value.", "The rest of the states lies in shells that aren't named, such as most elements' outer s, or in no orbital, as between the atoms. At the conduction-band bottom it is so large that the named shells are a poor description. Most metals' empty p shells aren't projected on, so their neighbours' counts and shares take in part of that weight."]}, "run_times": {"this_property": ["Our DFT code, r²SCAN+rVV10 single point with density of states (14 atoms, 48 k-points, 567-point k-mesh for the density of states): 18 s on 16 vCPUs (AMD EPYC)."]}}